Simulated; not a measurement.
{"formula": "YbAgSi", "space_group": "P-62m", "property": "magnetic ground state among collinear orders", "method": {"name": "r²SCAN", "program": "dft", "known_error": "On compounds of Ce, Yb and the actinides in our tests, it told rightly whether a magnet has a net moment or is an antiferromagnet in 29 of 41, and gave moments to 30 of 43 that have no magnetic order."}, "notes": ["The moments are spins alone, and a site's is that within a sphere whose radius is about 0.4 of its atom's shortest bond.", "The values with spin–orbit coupling rest on a further run, with no atom moved and the spins started along c. All the others leave it out.", "A real form can lie above another if it is made at high pressure or temperature. DFT can also misrank two forms, as r²SCAN puts rutile above anatase, and hcp Co above bcc.", "r²SCAN binds trivalent Yb too weakly, by about 0.6 eV for each Yb atom beyond its usual error, and divalent YbCl₂ by 0.4, in our tests against measurement. It also puts Yb's filled 4f levels too high, which narrows the gap of a compound of divalent Yb or closes it."], "caution": "Some of these results are doubtful; see the notes after them.", "structure": {"cell": {"a": 6.981, "c": 4.219}, "sites": [["Yb", "3f", 0.4232, 0, 0], ["Ag", "3g", 0.7538, 0, 0.5], ["Si", "1a", 0, 0, 0], ["Si", "2d", "1/3", "2/3", 0.5]], "relaxed_in": "r²SCAN", "starting_structure": "a measured one from the Crystallography Open Database"}, "values": {"magnetic_order": "ferromagnetic", "kind_of_order_is_decided_in_this_method": false, "net_moment_μB_per_formula_unit": 0.46, "magnetisation_T": 0.09, "site_moments_μB": {"Yb": 0.4}, "spin_polarisation_at_fermi_level_percent": -73, "with_spin_orbit": {"sizes_of_spin_moments_μB": {"Yb": 0.25}, "net_spin_moment_μB_per_formula_unit": 0.3}, "without_it_on_the_same_k_points": {"sizes_of_spin_moments_μB": {"Yb": 0.4}, "net_spin_moment_μB_per_formula_unit": 0.46}, "list_of_orders": [{"order": "parallel spins", "energy_meV_per_magnetic_atom": 0}, {"order": "spins opposed in 2/3 of the Yb–Yb pairs at 3.61 Å, none at 4.22 Å and none at 5.12 Å", "energy_meV_per_magnetic_atom": 0.2}, {"order": "spins opposed in 2/3 of the Yb–Yb pairs at 3.61 Å, none at 4.22 Å and 2/3 at 5.12 Å", "energy_meV_per_magnetic_atom": 0.7}, {"order": "spins opposed in 2/3 of the Yb–Yb pairs at 3.61 Å, all at 4.22 Å and 2/3 at 5.12 Å", "energy_meV_per_magnetic_atom": 1.7}]}, "ground_state": {"method": "r²SCAN", "program": "dft", "energy_above_hull_meV_per_atom": 19}, "notes_on_the_results": {"notes": ["By their coarse meshes of k-points, the list's energies can be several meV off.", "The polarisation is averaged over about 0.1 eV, and is negative since it favours the minority spin.", "Another structure of this formula, one built by analogy with a form of YbAgSn, in space group P-6m2, lies 16 meV per atom below the crystal.", "The magnetic order is undecided, since the lowest states are too close to rank with confidence. One of them has a net moment of 0.2 μB per formula unit, and the values are for another. DFT often gives a metal weak moments that the real one lacks, so this one's may not be real.", "This is the lowest state found from seven collinear starts. The list's distances and energies, per Yb, are from rougher runs with fewer k-points, on the structure relaxed from parallel spins. The list leaves out further states, from +1.9 up.", "Spin–orbit coupling takes the ground state's density of states at the Fermi level from 1.74 to 2.17 per eV per atom. So large a change may come from a sharp peak, and is then unreliable."]}}